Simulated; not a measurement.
{"formula": "Sr2MoO5", "space_group": "P1", "property": "electric field gradients and quadrupole couplings", "method": {"name": "r²SCAN", "program": "dft", "known_error": "In our tests on 74 crystals, 83 quadrupole couplings of various elements lay typically 10% from the measured ones, and within 25% four times in five, though small ones can be far off."}, "notes": ["The gradients are for atoms at rest. Vzz is the tensor's principal value of largest size. A coupling is the size of eQVzz/h, for the isotope's tabulated quadrupole moment Q (Stone, IAEA, INDC(NDS)-0833, 2021). A site's number counts its element's sites in the structure's order.", "The remaining notes are on the crystal's structure and ground state.", "The gap in r²SCAN is typically 20 to 30% too narrow, by our tests."], "caution": "Some of these results are doubtful; see the notes after them.", "structure": {"cell": {"a": 4.094, "b": 11.025, "c": 11.653, "alpha": 90.01, "beta": 90.03, "gamma": 90.13}, "sites": [["Sr", "1a", 0, 0, 0], ["Sr", "1a", 0.0018, 0.4998, 0.9296], ["Sr", "1a", 0.0087, 0.0083, 0.6485], ["Sr", "1a", 0.4815, 0.2941, 0.5], ["Sr", "1a", 0.4857, 0.2852, 0.1486], ["Sr", "1a", 0.4863, 0.7937, 0.43], ["Sr", "1a", 0.4991, 0.7855, 0.7813], ["Sr", "1a", 0.9906, 0.5084, 0.2809], ["Mo", "1a", 0.4266, 0.7272, 0.0953], ["Mo", "1a", 0.5748, 0.2271, 0.8344], ["Mo", "1a", 0.9138, 0.0664, 0.3347], ["Mo", "1a", 0.9155, 0.5668, 0.5953], ["O", "1a", 0.001, 0.8996, 0.8266], ["O", "1a", 0.0043, 0.2211, 0.8363], ["O", "1a", 0.4843, 0.0722, 0.3364], ["O", "1a", 0.486, 0.5731, 0.5936], ["O", "1a", 0.4944, 0.3943, 0.3265], ["O", "1a", 0.4941, 0.1672, 0.6947], ["O", "1a", 0.4956, 0.1366, 0.9606], ["O", "1a", 0.5008, 0.8846, 0.0755], ["O", "1a", 0.5019, 0.3845, 0.8539], ["O", "1a", 0.5049, 0.6365, 0.9692], ["O", "1a", 0.5056, 0.6674, 0.235], ["O", "1a", 0.507, 0.8942, 0.6032], ["O", "1a", 0.9861, 0.4092, 0.5759], ["O", "1a", 0.9912, 0.3993, 0.1029], ["O", "1a", 0.9888, 0.9092, 0.3545], ["O", "1a", 0.9917, 0.1572, 0.4608], ["O", "1a", 0.9939, 0.6569, 0.4688], ["O", "1a", 0.9969, 0.7211, 0.0933], ["O", "1a", 0.9951, 0.1265, 0.1951], ["O", "1a", 0.9984, 0.6268, 0.7348]], "relaxed_in": "r²SCAN", "starting_structure": "a calculated one from the Alexandria database"}, "values": {"sites": {"Sr1": {"Vzz_1e21_V_per_m2": 8.07, "asymmetry": 0.85, "isotope": "87Sr", "quadrupole_coupling_size_MHz": 59.5, "highest_NQR_line_MHz": 9.31}, "Sr2": {"Vzz_1e21_V_per_m2": 8.0, "asymmetry": 0.87, "isotope": "87Sr", "quadrupole_coupling_size_MHz": 59.0, "highest_NQR_line_MHz": 9.21}, "Sr3": {"Vzz_1e21_V_per_m2": 7.9, "asymmetry": 0.63, "isotope": "87Sr", "quadrupole_coupling_size_MHz": 58.3, "highest_NQR_line_MHz": 9.39}, "Sr4": {"Vzz_1e21_V_per_m2": 7.96, "asymmetry": 0.88, "isotope": "87Sr", "quadrupole_coupling_size_MHz": 58.7, "highest_NQR_line_MHz": 9.13}, "Sr5": {"Vzz_1e21_V_per_m2": 7.84, "asymmetry": 0.62, "isotope": "87Sr", "quadrupole_coupling_size_MHz": 57.8, "highest_NQR_line_MHz": 9.33}, "Sr6": {"Vzz_1e21_V_per_m2": 7.97, "asymmetry": 0.87, "isotope": "87Sr", "quadrupole_coupling_size_MHz": 58.7, "highest_NQR_line_MHz": 9.16}, "Sr7": {"Vzz_1e21_V_per_m2": 7.87, "asymmetry": 0.63, "isotope": "87Sr", "quadrupole_coupling_size_MHz": 58.0, "highest_NQR_line_MHz": 9.36}, "Sr8": {"Vzz_1e21_V_per_m2": 7.88, "asymmetry": 0.61, "isotope": "87Sr", "quadrupole_coupling_size_MHz": 58.1, "highest_NQR_line_MHz": 9.38}, "Mo1": {"Vzz_1e21_V_per_m2": 8.97, "asymmetry": 0.73, "isotope": "95Mo", "quadrupole_coupling_size_MHz": 4.77, "highest_NQR_line_MHz": 1.32}, "Mo2": {"Vzz_1e21_V_per_m2": 8.91, "asymmetry": 0.74, "isotope": "95Mo", "quadrupole_coupling_size_MHz": 4.74, "highest_NQR_line_MHz": 1.31}, "Mo3": {"Vzz_1e21_V_per_m2": 8.87, "asymmetry": 0.73, "isotope": "95Mo", "quadrupole_coupling_size_MHz": 4.72, "highest_NQR_line_MHz": 1.31}, "Mo4": {"Vzz_1e21_V_per_m2": 8.94, "asymmetry": 0.76, "isotope": "95Mo", "quadrupole_coupling_size_MHz": 4.76, "highest_NQR_line_MHz": 1.31}, "O1": {"Vzz_1e21_V_per_m2": -1.82, "asymmetry": 0.21, "Vzz_axis": "towards a neighbouring Sr", "isotope": "17O", "quadrupole_coupling_size_MHz": 1.13, "highest_NQR_line_MHz": 0.335}, "O2": {"Vzz_1e21_V_per_m2": -1.82, "asymmetry": 0.9, "Vzz_axis": "along c", "isotope": "17O", "quadrupole_coupling_size_MHz": 1.12, "highest_NQR_line_MHz": 0.303}, "O3": {"Vzz_1e21_V_per_m2": -1.8, "asymmetry": 0.91, "Vzz_axis": "along c", "isotope": "17O", "quadrupole_coupling_size_MHz": 1.11, "highest_NQR_line_MHz": 0.298}, "O4": {"Vzz_1e21_V_per_m2": -1.8, "asymmetry": 0.93, "Vzz_axis": "along c", "isotope": "17O", "quadrupole_coupling_size_MHz": 1.11, "highest_NQR_line_MHz": 0.298}, "O5": {"Vzz_1e21_V_per_m2": -1.82, "asymmetry": 0.2, "Vzz_axis": "towards a neighbouring Sr", "isotope": "17O", "quadrupole_coupling_size_MHz": 1.13, "highest_NQR_line_MHz": 0.335}, "O6": {"Vzz_1e21_V_per_m2": 2.44, "asymmetry": 0.33, "Vzz_axis": "towards a neighbouring Mo", "isotope": "17O", "quadrupole_coupling_size_MHz": 1.51, "highest_NQR_line_MHz": 0.443}, "O7": {"Vzz_1e21_V_per_m2": 3.03, "asymmetry": 0.51, "Vzz_axis": "towards a neighbouring Mo", "isotope": "17O", "quadrupole_coupling_size_MHz": 1.88, "highest_NQR_line_MHz": 0.539}, "O8": {"Vzz_1e21_V_per_m2": 2.13, "asymmetry": 0.2, "Vzz_axis": "towards a neighbouring Mo", "isotope": "17O", "quadrupole_coupling_size_MHz": 1.32, "highest_NQR_line_MHz": 0.392}, "O9": {"Vzz_1e21_V_per_m2": 2.14, "asymmetry": 0.28, "Vzz_axis": "towards a neighbouring Mo", "isotope": "17O", "quadrupole_coupling_size_MHz": 1.32, "highest_NQR_line_MHz": 0.391}, "O10": {"Vzz_1e21_V_per_m2": 3.03, "asymmetry": 0.5, "Vzz_axis": "towards a neighbouring Mo", "isotope": "17O", "quadrupole_coupling_size_MHz": 1.87, "highest_NQR_line_MHz": 0.539}, "O11": {"Vzz_1e21_V_per_m2": 2.42, "asymmetry": 0.34, "Vzz_axis": "towards a neighbouring Mo", "isotope": "17O", "quadrupole_coupling_size_MHz": 1.5, "highest_NQR_line_MHz": 0.44}, "O12": {"Vzz_1e21_V_per_m2": -1.83, "asymmetry": 0.16, "Vzz_axis": "towards a neighbouring Sr", "isotope": "17O", "quadrupole_coupling_size_MHz": 1.13, "highest_NQR_line_MHz": 0.337}, "O13": {"Vzz_1e21_V_per_m2": 2.12, "asymmetry": 0.28, "Vzz_axis": "towards a neighbouring Mo", "isotope": "17O", "quadrupole_coupling_size_MHz": 1.31, "highest_NQR_line_MHz": 0.388}, "O14": {"Vzz_1e21_V_per_m2": -1.82, "asymmetry": 0.34, "Vzz_axis": "towards a neighbouring Sr", "isotope": "17O", "quadrupole_coupling_size_MHz": 1.12, "highest_NQR_line_MHz": 0.33}, "O15": {"Vzz_1e21_V_per_m2": 2.15, "asymmetry": 0.27, "Vzz_axis": "towards a neighbouring Mo", "isotope": "17O", "quadrupole_coupling_size_MHz": 1.33, "highest_NQR_line_MHz": 0.394}, "O16": {"Vzz_1e21_V_per_m2": 3.02, "asymmetry": 0.51, "Vzz_axis": "towards a neighbouring Mo", "isotope": "17O", "quadrupole_coupling_size_MHz": 1.87, "highest_NQR_line_MHz": 0.536}, "O17": {"Vzz_1e21_V_per_m2": 3.02, "asymmetry": 0.51, "Vzz_axis": "towards a neighbouring Mo", "isotope": "17O", "quadrupole_coupling_size_MHz": 1.87, "highest_NQR_line_MHz": 0.537}, "O18": {"Vzz_1e21_V_per_m2": -1.81, "asymmetry": 0.9, "Vzz_axis": "along c", "isotope": "17O", "quadrupole_coupling_size_MHz": 1.12, "highest_NQR_line_MHz": 0.302}, "O19": {"Vzz_1e21_V_per_m2": 2.44, "asymmetry": 0.35, "Vzz_axis": "towards a neighbouring Mo", "isotope": "17O", "quadrupole_coupling_size_MHz": 1.51, "highest_NQR_line_MHz": 0.443}, "O20": {"Vzz_1e21_V_per_m2": 2.45, "asymmetry": 0.34, "Vzz_axis": "towards a neighbouring Mo", "isotope": "17O", "quadrupole_coupling_size_MHz": 1.52, "highest_NQR_line_MHz": 0.445}}}, "ground_state": {"method": "r²SCAN", "program": "dft", "energy_above_hull_meV_per_atom": 69, "magnetic_order": "none"}, "notes_on_the_results": {"notes": ["By Löwdin's projections, O10's p orbital along the axis of Vzz holds 1.54 electrons, and the two across it 1.66 each on average; O17's p orbital along the axis of Vzz holds 1.54 electrons, and the two across it 1.66 each on average; O7's p orbital along the axis of Vzz holds 1.54 electrons, and the two across it 1.66 each on average. These counts move charge from anions to cations, so they compare only between sites with like neighbours, and to about 0.03 electron. In our tests an imbalance of under 0.2 electron followed the gradient poorly.", "Where the asymmetry is near 1, Vzz's sign and axis say little."]}, "run_times": {"this_property": ["r²SCAN single point with electric field gradients (32 atoms, 80 k-points): 34 s on 16 vCPUs (AMD EPYC).", "r²SCAN single point (32 atoms, 80 k-points): 40 s on 16 vCPUs (AMD EPYC).", "Together these used 20 vCPU-minutes."]}}